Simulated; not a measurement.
{"formula": "Ba3Sn4Bi", "space_group": "I4/mcm", "property": "plasma frequency and Fermi velocity", "method": {"name": "r²SCAN", "program": "The DFT code and BoltzTraP2 26.3.1", "known_error": "In our tests on 28 metals, its plasma frequencies missed the measured ones by 13% in the median and were mostly too high, most of all in the magnets Fe and FeSn, at 1.7 and 2.6 times the measured."}, "notes": ["BoltzTraP2 interpolated the bands from 641 irreducible k-points. The sums over the Fermi surface are at 300 K, without spin–orbit coupling. The plasma frequency is Drude's, unscreened. All electrons are taken to have one mean free path λ, which isn't calculated. Correlations that make electrons heavier are left out."], "structure": {"cell": {"a": 9.287, "c": 13.468}, "sites": [["Ba", "4a", 0, 0, 0.25], ["Ba", "8h", 0.1627, 0.6627, 0], ["Sn", "16l", 0.1419, 0.6419, 0.3026], ["Bi", "4c", 0, 0, 0]], "relaxed_in": "r²SCAN", "starting_structure": "a calculated one from the Materials Project"}, "values": {"plasma_frequency_eV": 1.73, "rms_fermi_velocity_1e5_m_per_s": 2.56, "resistivity_times_mean_free_path_1e-16_ohm_m2": 46.1, "lowest_plasma_frequency_eV": 1.43, "highest_plasma_frequency_eV": 1.87, "resistivity_times_mean_free_path_along_best_axis_1e-16_ohm_m2": 40.3, "resistivity_times_mean_free_path_along_worst_axis_1e-16_ohm_m2": 64.9}, "ground_state": {"method": "r²SCAN", "program": "dft", "energy_above_hull_meV_per_atom": 25, "magnetic_order": "none"}, "notes_on_the_results": {"notes": ["The plasma frequency is 1.87 eV in the ab plane and 1.43 along c, with a root mean square of 1.73. On their own k-mesh, these sums have 0.64 states per eV and atom at the Fermi level.", "The resistivity times λ is 40.3 × 10⁻¹⁶ Ω m² in the ab plane and 64.9 along c, with a harmonic mean of 46.1."]}, "run_times": {"this_property": ["r²SCAN single point with band energies, 9 runs (16 atoms, 75 k-points): from 13 s (bands at 18 k-points) to 76 s (bands at 320 k-points) on 16 vCPUs (AMD EPYC), summing to 7.1 min.", "BoltzTraP2, band interpolation and Boltzmann transport, 5 runs (16 atoms, 6 bands): from 2 s (18 irreducible k-points) to 4 s (641 irreducible k-points) on 4 vCPUs (AMD EPYC), summing to 12 s.", "Together these used 1.9 vCPU-hours."]}}